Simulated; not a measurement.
{"formula": "Bi14CrO24", "space_group": "P1", "property": "spin–orbit splittings at the band edges", "method": {"name": "r²SCAN with spin–orbit coupling", "program": "dft", "known_error": "In our tests on 11 semiconductors with no atom heavier than tellurium, r²SCAN's split-off energies were typically 5% under the measured ones (in Carrier and Wei, arXiv:cond-mat/0403409), while its gaps are usually too narrow, and its spin splittings have had only one test against measurement (Sakano et al., arXiv:1205.3005)."}, "notes": ["The bands, and so the gap, were made self-consistent with spin–orbit coupling, with no atom moved.", "Coordinates of k are in the reciprocal axes of the conventional cell."], "values": {"r²SCAN_gap_without_the_coupling_eV": 2.4, "r²SCAN_gap_with_the_coupling_eV": 2.4, "valence_top_at": "near k = (0.04, 0.04, 0.25)", "conduction_bottom_at": "near k = (0.29, −0.17, 0.37)", "valence_spin_splitting_meV": 51, "conduction_spin_splitting_meV": 30, "conduction_spin_splitting_coefficient_α_eV_Å": 0.12}, "structure": {"cell": {"a": 8.727, "b": 8.737, "c": 10.512, "alpha": 65.93, "beta": 65.79, "gamma": 89.85}, "sites": [["Bi", "1a", 0, 0, 0], ["Bi", "1a", 0.0268, 0.4909, 0.6624], ["Bi", "1a", 0.1129, 0.9321, 0.3518], ["Bi", "1a", 0.1961, 0.4048, 0.9969], ["Bi", "1a", 0.2491, 0.8374, 0.661], ["Bi", "1a", 0.3343, 0.3363, 0.3271], ["Bi", "1a", 0.4037, 0.8053, 0.0042], ["Bi", "1a", 0.5312, 0.7465, 0.3216], ["Bi", "1a", 0.5959, 0.2126, 0.9999], ["Bi", "1a", 0.6745, 0.7091, 0.6698], ["Bi", "1a", 0.7403, 0.1459, 0.3266], ["Bi", "1a", 0.812, 0.6199, 0.9807], ["Bi", "1a", 0.8982, 0.0581, 0.6679], ["Bi", "1a", 0.9352, 0.5518, 0.3216], ["Cr", "1a", 0.4774, 0.3002, 0.6322], ["O", "1a", 0.0051, 0.8765, 0.8231], ["O", "1a", 0.0723, 0.5809, 0.8171], ["O", "1a", 0.0846, 0.3956, 0.422], ["O", "1a", 0.1341, 0.7665, 0.1738], ["O", "1a", 0.1591, 0.0324, 0.5104], ["O", "1a", 0.2269, 0.732, 0.508], ["O", "1a", 0.2751, 0.2239, 0.6929], ["O", "1a", 0.2875, 0.2719, 0.1718], ["O", "1a", 0.354, 0.6454, 0.9063], ["O", "1a", 0.4695, 0.9435, 0.1634], ["O", "1a", 0.4645, 0.6056, 0.1596], ["O", "1a", 0.4917, 0.4487, 0.6885], ["O", "1a", 0.5697, 0.3877, 0.4401], ["O", "1a", 0.581, 0.9039, 0.4208], ["O", "1a", 0.5753, 0.1469, 0.696], ["O", "1a", 0.6414, 0.2735, 0.1548], ["O", "1a", 0.7047, 0.8145, 0.8258], ["O", "1a", 0.7677, 0.5126, 0.8194], ["O", "1a", 0.7992, 0.7834, 0.1487], ["O", "1a", 0.8462, 0.1557, 0.9062], ["O", "1a", 0.8606, 0.9721, 0.5093], ["O", "1a", 0.9225, 0.6707, 0.5087], ["O", "1a", 0.9561, 0.0885, 0.18], ["O", "1a", 0.9805, 0.4598, 0.1453]], "relaxed_in": "r²SCAN", "starting_structure": "a calculated one from the Materials Project"}, "ground_state": {"method": "r²SCAN", "program": "dft", "energy_above_hull_meV_per_atom": 0, "magnetic_order": "none"}, "notes_on_the_results": {"notes": ["Without the coupling, neither edge is a threefold level that lies clear of the other bands, so no split-off energy is given.", "Spins at the valence edge: the band's two branches lie 51 meV apart. The edge lies 0.159 Å⁻¹ from Γ, where time reversal makes them meet, and 27 meV higher than the band there. The mean of the two branches is higher at the edge too, and without the coupling the edge already lies 0.17 Å⁻¹ from Γ. So it has been moved by something besides the splitting, and no linear coefficient describes it. Close to Γ the band's branches part by 2αk, with α of 0.29 eV Å roughly along [1 2 −3] and 0.18 across it, which doesn't count as the edge's.", "Spins at the conduction edge: the band's two branches lie 30 meV apart. The edge lies 0.197 Å⁻¹ from the zone-boundary point k = (0.5, 0, 0.5), where time reversal makes them meet, and 11 meV lower than the band there. Near that point they part by 2αk, with a linear coefficient α of 0.12 eV Å roughly along [1 1 0] and next to nothing across it. The spins keep mostly to one axis, roughly along [3 1 0]. Their component along it makes up 96% of their squared length, with each direction of k weighted by its splitting squared. Rashba's pattern makes up 14% of the spins' squared length, with the same weights.", "The remaining notes are on the crystal's structure and ground state.", "Without spin–orbit coupling, a wide gap in r²SCAN of an oxide of Bi is typically within about 10% of the measured edge of absorption."]}, "run_times": {"this_property": ["r²SCAN+SOC single point with band energies (39 atoms, 3×3×3 k-mesh, with a search for the band edges over many further k-points): 5.7 min on 16 vCPUs (AMD EPYC)."]}}